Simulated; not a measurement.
{"formula": "Cs2KCrF6", "space_group": "Fm-3m", "property": "Raman spectrum", "method": {"name": "harmonic modes at Γ, from force constants by displacements in r²SCAN+U, and Raman tensors by perturbation theory in PBEsol, with Placzek's formula for a powder's areas at 532 nm and 300 K, off resonance", "program": "The DFT code, with our own scripts for the modes, their symmetries and their areas", "known_error": "In our tests on 11 magnets with a gap, ten of them with a U, half of 62 measured Raman lines were met within 1.2%, and nine in ten within 3.8%."}, "notes": ["Strongest means of largest area. Widths aren't calculated, and a narrow line may stand taller.", "At third order the DFT code takes a magnet only in a GGA without a U, whose gap is usually far too narrow, and the response may then be several times too large. So the lines' areas, the permittivity and any longitudinal frequency are unsettled, and nothing that rests on them counts as a value.", "Only a few kinds of bond are examined in naming a mode's motion, so it may also stretch others.", "Scattering by magnons is left out.", "The remaining notes are on the crystal's structure and ground state.", "In our tests on five chlorides and bromides, the gap in r²SCAN with a U was up to 1.5 eV too narrow. We have tested no fluoride, whose gap may be several eV too narrow.", "r²SCAN+U can choose the wrong magnetic order, or give one to a crystal that really has none."], "caution": "Some of these results are doubtful; see the notes after them.", "structure": {"cell": {"a": 8.994}, "sites": [["Cs", "8c", 0.25, 0.25, 0.25], ["K", "4a", 0, 0, 0], ["Cr", "4b", 0.5, 0.5, 0.5], ["F", "24e", 0.2861, 0, 0]], "relaxed_in": "r²SCAN+U (U = 1 eV on Cr)", "starting_structure": "a measured one from the Crystallography Open Database"}, "values": {"lines_allowed_by_symmetry": 4, "strongest_line_cm-1": null, "strongest_line_percent_of_area": null, "strongest_line_efficiency_1e-9_per_cm_per_sr": null, "total_efficiency_1e-9_per_cm_per_sr": null, "lines": [{"frequency_cm-1": 67, "symmetry": "T2g", "area_percent_of_strongest": null, "kinetic_energy_and_motion": "Cs 100%"}, {"frequency_cm-1": 239, "symmetry": "T2g", "area_percent_of_strongest": null, "kinetic_energy_and_motion": "F 100%; bends CrF₆ groups"}, {"frequency_cm-1": 429, "symmetry": "Eg", "area_percent_of_strongest": null, "kinetic_energy_and_motion": "F 100%; stretches Cr–F antisymmetrically"}, {"frequency_cm-1": 528, "symmetry": "A1g", "area_percent_of_strongest": null, "kinetic_energy_and_motion": "F 100%; stretches Cr–F symmetrically"}], "optical_modes_by_where_symmetry_allows_them": {"Raman": "A1g + Eg + 2T2g", "infrared": "4T1u", "neither Raman nor infrared": "T1g + T2u"}, "mean_electronic_permittivity_in_PBEsol": null}, "ground_state": {"method": "r²SCAN+U", "program": "dft", "energy_above_hull_meV_per_atom": 0, "magnetic_order": "ferromagnetic", "kind_of_order_is_decided_in_this_method": false}, "notes_on_the_results": {"notes": ["By the unsettled areas, the line of largest area, at 239 cm⁻¹ and of symmetry T2g, has an efficiency of 28.1 × 10⁻⁹ per cm and steradian, and 38% of the area of all the lines. Together, they have 73.8 × 10⁻⁹ per cm and steradian.", "The line at 67 cm⁻¹ is 93% as strong as the strongest, so a small error could make them change places.", "With a least direct gap of only 2.31 eV in PBEsol, the Raman strengths are rough, and in our test a gap of 1.2 eV gave ZnO the wrong strongest line. They grow fast as a gap narrows, so any error in the gap shows in them, and a laser of 2.33 eV that is near the real gap, or above it, gives other strengths, by resonance.", "A separate calculation of its harmonic spectrum, by frozen waves, found no imaginary mode at its own wavevectors.", "The remaining notes are on the crystal's structure and ground state.", "The magnetic order is undecided, since the lowest states are too close to rank with confidence."]}, "run_times": {"this_property": ["r²SCAN+U finite-difference Γ-point phonons with their ground state (10 atoms, 4×4×4 k-mesh, spin-polarised): 23 s on 16 vCPUs (AMD EPYC).", "PBEsol single point, 3 runs (10 atoms, spin-polarised): from 10 s (4×4×4 k-mesh) to 13 s (6×6×6 k-mesh) on 4 vCPUs (Intel Xeon), summing to 34 s.", "PBEsol DFPT Raman tensors and χ⁽²⁾ with their ground state (10 atoms, 4×4×4 k-mesh, 4×4×4 k-mesh for the field's response in a reduced basis, spin-polarised): 2.1 min on 16 vCPUs (AMD EPYC).", "PBEsol single point with band energies, 3 runs (10 atoms, 6×6×6 k-mesh, spin-polarised): from 16 s (bands at 17 k-points) to 20 s (bands at 32 k-points) on 4 vCPUs (Intel Xeon), summing to 52 s.", "Together these used 46 vCPU-minutes."]}}